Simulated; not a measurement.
{"case": "Zr in place of Pt at the interface of PtSi(001) on Si(001)", "method": "The results below are calculated by density functional theory, and not measured. Each follows the name of its functional. The learned potential PET-MAD relaxed 262 starting structures. From its lowest and undistorted sites, r²SCAN in our DFT code (PAW, 500 eV, Gaussian smearing of 0.1 eV) relaxed 23 to 0.02 eV/Å on a shifted 2×2 k-mesh, and gave the listed sites' values on 4×4. The slab has a dipole correction. Its two ends are held, at the distance that PET-MAD's relaxation or else the clean cell gave, unless r²SCAN's stress across it was over 0.3 GPa and so reset that. HSE06, also in our DFT code, ran on the whole cell at r²SCAN's structures. Its value is its difference from r²SCAN on 2×2, added to r²SCAN's. Taking that on 2×2 with another shift instead moves the energies and shifts that are given by up to 0.01 eV. For 2 of HSE06's sites our DFT code warned that a state with a gap or unpaired electrons might lie lower, which wasn't pursued. Band edges are the bulk crystal's in the same functional, placed in the cell by the potential at its atoms. A site has spin only where a moment is given. Nothing has spin–orbit coupling.", "check_against_measurements": "This method failed its check against measurements: r²SCAN missed 14 segregation and partition energies at silicides and germanides by 0.46 eV (root mean square), against 0.28 eV for guessing zero, though nearly all of those rest on one study each and about half weren't at equilibrium. Its shifts at the lowest site missed 22 measured changes in the effective barrier, mostly at unknown densities of dopant, by 0.26 eV, against 0.29 eV for guessing no change, and had the right sign for only 11 of the 15 that were 0.1 eV or more. No measurement tested the segregation energy from the semiconductor's interior, which site is lowest, the barriers themselves, or any value in HSE06 or at the lower density.", "numerical_checks": "In 24 cases at contacts, r²SCAN single points in VASP came within 0.08 eV of our DFT code's for one segregation energy each and any shift, and a finer k-mesh moved those by up to 0.04 eV. A longer search found no lower site for that energy but for a form of Se in Si that only a dense sheet can take. A slab thinner by a fifth moved four dopants' energies at one contact by up to 0.07 eV from the semiconductor's interior and 0.13 eV from the metal's.", "limits": "This is one ordered interface at 0 K, with one dopant atom in each cell. It has no steps, dislocations, vacancies, clusters or second phases, which can dominate a real sample, and nothing tests whether so much of the dopant would dissolve.", "interface": "Calculated figures here are r²SCAN's, unless another method is named. PtSi (MnP type, space group Pnma, with a = 5.61, b = 3.61 and c = 5.95 Å before straining) is laid with its (001) face on Si(001), and its [0 1 0] direction along the semiconductor's [1 0 0]. The semiconductor has r²SCAN's own lattice, and the contact is strained to fit it, by +0.5% along that direction and −3.0% across it. That leaves it under a mean compression of 2.9 GPa, which a relaxed film lacks. That stress raises a dopant's energy inside the contact by about 0.09 eV for each 5 Å³ that it adds, and does the opposite for one that shrinks the crystal. This orientation was picked because it fits a small cell, and needn't be the one in which a real film grows. Inside the contact, atoms have relaxed 0.07 Å (root mean square) off the strained crystal's sites. The Si ends in a plane of 8 Si, with 2 bonds between those atoms. The next plane has 2 Si, and the one over it 6 Si. The bonds from the semiconductor to the contact, up to 1.2 times the sum of the covalent radii, are 10 Si–Si of 2.32 to 2.49 Å and 2 Si–Pt of 2.44 Å. The contact lacks 1 Pt, whose site 2.6 Å over the boundary is empty. The slab has 29 Å of the semiconductor under 15 Å of the contact. The contact's far face is held on the strained crystal's sites, and is bare. Hydrogen closes every bond of the semiconductor's far face. The learned potential PET-MAD searched over where each crystal ends and how the two lie, with single atoms of Pt and Si added or removed, and r²SCAN relaxed 10 of its lowest structures. The lowest of those was taken. Short anneals with that potential then found no lower arrangement of the same atoms. The search may have missed a lower structure, and kept only abrupt ones, so any mixing or further reaction of the two crystals is left out. The structure wasn't compared with a measured one.", "definitions": "The segregation energy is that of the cell with Zr on the lowest site found at the interface, less that with it on the lowest found in one side's interior, both in place of Pt. It is negative where the dopant prefers the interface, which reaches from about 2.7 Å under the boundary to 3.6 Å over it. The boundary is the height at which Si, below, meets PtSi. The energies in sites count from that lowest site at the interface. Every cell is neutral and has one dopant, so in an interior too the dopants form a sheet. Its carriers can pass to the other side, 1 to 2 nm away, so that reference isn't a bulk crystal's at a set Fermi level. The shift is the doped cell's barrier for electrons less the clean cell's, from the electrostatic potential at the deep atoms of each side, so that it includes any band bending in the first 1 to 2 nm. The barrier for holes changes by as much the other way. A barrier lies between the Fermi level and a band edge of bulk Si, and is negative where the Fermi level is in that band. Zr was also tried in place of Si or as an interstitial, with DFT only where the potential put that near the lowest. Sites that replace different atoms are compared at the chemical potentials that the crystals Si and PtSi set.", "warnings": ["There is no value at a lower density, so how far the results are from a lone dopant's is untested.", "Some of these results are doubtful; see the notes after them."], "dopant_density_in_1e14_per_cm2": 0.84, "segregation_energy_eV": {"from the interior of PtSi": {"r2SCAN": -1.61, "HSE06": -1.62}}, "electron_barrier_shift_eV": {"r2SCAN": -0.09, "HSE06": -0.14}, "lowest_site_at_the_interface": {"relaxed_in": "r2SCAN", "place": "the fourth atomic layer of PtSi", "sort": "in place of Pt", "height_over_the_boundary_A": 2.3, "neighbours": "7 Si at 2.56 to 3.18 Å and 6 Pt at 2.77 to 3.50 Å", "replaces_atom": 211, "moved_off_that_site_A": 0.4}, "barriers_eV": {"r2SCAN": {"clean": {"for electrons": 0.75, "for holes": 0.03}, "doped": {"for electrons": 0.66, "for holes": 0.12}}, "HSE06": {"clean": {"for electrons": 1.0, "for holes": 0.15}, "doped": {"for electrons": 0.86, "for holes": 0.29}}}, "over_all_sorts_of_site_in_r2SCAN": {"lowest_sort": {"at the interface": "in place of Pt", "inside Si": "as an interstitial", "inside PtSi": "in place of Pt"}, "segregation_energy_eV": {"from the interior of Si": -4.16, "from the interior of PtSi": -1.61}, "electron_barrier_shift_eV": -0.09}, "sites": [{"relaxed_in": "r2SCAN", "place": "the interior of Si", "sort": "as an interstitial", "height_over_the_boundary_A": -15.6, "neighbours": "10 Si at 2.52 to 2.82 Å", "moment_muB": {"r2SCAN": 2.4}, "counts_as_the_interface": false, "energy_eV": {"r2SCAN": 4.16}, "raises_the_upper_ends_levels_against_the_lowers_by_eV": {"r2SCAN": 0.67}}, {"relaxed_in": "r2SCAN", "place": "the interface", "sort": "in place of Pt", "height_over_the_boundary_A": 0.7, "neighbours": "8 Si at 2.62 to 2.93 Å and 2 Pt at 2.75 to 3.17 Å", "replaces_atom": 232, "moved_off_that_site_A": 2.0, "largest_move_of_another_atom_A": 0.7, "counts_as_the_interface": true, "energy_eV": {"r2SCAN": 0.85}, "electron_barrier_shift_eV": {"r2SCAN": -0.13}}, {"relaxed_in": "r2SCAN", "place": "the third atomic layer of PtSi", "sort": "in place of Pt", "height_over_the_boundary_A": 1.4, "neighbours": "7 Si at 2.68 to 3.51 Å and 4 Pt at 2.97 to 3.51 Å", "replaces_atom": 222, "moved_off_that_site_A": 0.6, "counts_as_the_interface": true, "energy_eV": {"r2SCAN": 0.36}, "electron_barrier_shift_eV": {"r2SCAN": -0.16}}, {"relaxed_in": "r2SCAN", "place": "the third atomic layer of PtSi", "sort": "in place of Pt", "height_over_the_boundary_A": 1.4, "neighbours": "7 Si at 2.66 to 3.50 Å and 4 Pt at 2.98 to 3.51 Å", "replaces_atom": 229, "moved_off_that_site_A": 0.7, "counts_as_the_interface": true, "energy_eV": {"r2SCAN": 0.3}, "electron_barrier_shift_eV": {"r2SCAN": -0.05}}, {"relaxed_in": "r2SCAN", "place": "the fourth atomic layer of PtSi", "sort": "in place of Pt", "height_over_the_boundary_A": 2.3, "neighbours": "7 Si at 2.56 to 3.18 Å and 6 Pt at 2.77 to 3.50 Å", "replaces_atom": 211, "moved_off_that_site_A": 0.4, "counts_as_the_interface": true, "energy_eV": {"r2SCAN": 0.0, "HSE06": 0.0}, "electron_barrier_shift_eV": {"r2SCAN": -0.09, "HSE06": -0.14}}, {"relaxed_in": "r2SCAN", "place": "the interior of PtSi", "sort": "in place of Pt", "height_over_the_boundary_A": 7.6, "neighbours": "6 Si at 2.55 to 2.69 Å and 5 Pt at 2.78 to 3.39 Å", "replaces_atom": 263, "counts_as_the_interface": false, "energy_eV": {"r2SCAN": 1.66}}, {"relaxed_in": "r2SCAN", "place": "the interior of PtSi", "sort": "in place of Pt", "height_over_the_boundary_A": 8.7, "neighbours": "6 Si at 2.55 to 2.71 Å and 5 Pt at 2.74 to 3.36 Å", "replaces_atom": 253, "counts_as_the_interface": false, "energy_eV": {"r2SCAN": 1.61, "HSE06": 1.62}}], "change_in_an_electrons_potential_energy": {"about": "In r²SCAN, with the dopant on that lowest site: the median over the other atoms in slices of 4 Å, against the deep atoms of Si.", "height_over_the_boundary_A": [-29, -27, -22, -18, -14, -10, -6, -2, 2, 6, 10, 14], "eV": [0.0, 0.0, 0.0, 0.0, 0.0, -0.01, -0.01, -0.02, 0.03, 0.08, 0.09, 0.09]}, "structures": {"about": "Cartesian positions in Å, both relaxed in r²SCAN. The doped one has the lowest site at the interface, and began from PET-MAD's relaxed structure. Atoms count from 1.", "cell": [[7.6993, 7.6993, 0.0], [-7.6993, 7.6993, 0.0], [0.0, 0.0, 58.7705]], "boundary_z": 37.02, "held_atoms": [1, 2, 9, 10, 17, 18, 25, 26, 33, 34, 41, 42, 49, 50, 57, 58, 65, 66, 67, 68, 69, 70, 71, 72, 73, 74, 75, 76, 77, 78, 79, 80, 245, 246, 247, 248, 258, 259, 260, 261, 271, 272, 273, 274, 284, 285, 286, 287, 297, 298, 299, 300, 310, 311, 312, 313], "clean": ["Si 7.388 7.701 7.873", "Si 0.037 1.927 9.159", "Si -5.742 5.777 10.518", "Si -5.779 7.702 11.878", "Si 3.845 11.553 13.239", "Si -3.850 5.779 14.600", "Si -1.925 1.930 15.961", "Si -1.925 3.855 17.322", "Si -0.311 3.851 7.873", "Si 0.037 5.776 9.159", "Si -5.742 9.627 10.518", "Si 1.921 3.853 11.878", "Si -3.854 7.703 13.239", "Si -3.850 9.629 14.600", "Si -1.925 5.780 15.960", "Si -1.925 7.705 17.322", "Si 3.539 11.551 7.873", "Si -3.813 5.776 9.159", "Si -1.892 1.928 10.518", "Si -1.929 3.853 11.878", "Si 7.695 7.703 13.239", "Si -0.001 1.929 14.599", "Si -5.775 5.780 15.960", "Si -5.775 7.705 17.321", "Si -4.161 7.701 7.873", "Si -3.813 9.626 9.159", "Si -1.892 5.777 10.518", "Si -1.929 7.702 11.878", "Si -0.004 3.854 13.239", "Si 0.000 5.779 14.599", "Si 1.924 1.930 15.960", "Si 1.924 3.855 17.322", "Si 3.538 3.851 7.873", "Si 3.886 5.776 9.159", "Si -1.892 9.627 10.518", "Si -1.929 11.552 11.878", "Si -0.004 7.703 13.239", "Si -0.001 9.629 14.599", "Si 1.924 5.780 15.961", "Si 1.924 7.705 17.322", "Si 3.538 7.701 7.873", "Si 3.886 9.626 9.159", "Si -1.892 13.477 10.518", "Si 5.770 7.702 11.878", "Si -0.004 11.553 13.239", "Si -0.001 13.478 14.599", "Si 1.924 9.629 15.960", "Si 1.924 11.555 17.322", "Si -0.311 7.701 7.873", "Si 0.037 9.626 9.159", "Si 1.957 5.777 10.518", "Si 1.921 7.703 11.878", "Si 3.845 3.854 13.239", "Si 3.849 5.779 14.600", "Si -1.925 9.629 15.961", "Si -1.925 11.555 17.322", "Si -0.311 11.551 7.873", "Si 0.037 13.476 9.159", "Si 1.957 9.627 10.518", "Si 1.921 11.552 11.878", "Si 3.845 7.703 13.239", "Si 3.849 9.629 14.600", "Si 5.774 5.780 15.960", "Si 5.774 7.705 17.322", "H 5.915 7.701 7.670", "H -7.444 7.701 6.500", "H 0.256 3.851 6.500", "H -1.784 3.851 7.670", "H -3.594 3.851 6.500", "H 2.065 11.551 7.670", "H -3.594 7.701 6.500", "H -5.634 7.701 7.670", "H 2.065 3.851 7.670", "H -3.594 11.551 6.500", "H 4.105 7.701 6.500", "H 2.065 7.701 7.670", "H 0.256 7.701 6.500", "H -1.784 7.701 7.670", "H 0.256 11.551 6.500", "H -1.784 11.551 7.670", "Si 0.000 0.006 18.683", "Si 0.000 1.931 20.044", "Si -5.773 5.782 21.406", "Si -5.771 7.707 22.766", "Si -3.847 3.858 24.129", "Si -3.846 5.784 25.489", "Si -1.915 1.934 26.848", "Si -1.909 3.861 28.206", "Si 0.001 15.401 29.560", "Si 0.000 3.856 18.683", "Si 0.001 5.781 20.044", "Si 1.926 1.932 21.404", "Si 1.927 3.857 22.764", "Si -3.847 7.709 24.129", "Si -3.844 9.634 25.490", "Si -1.916 5.784 26.846", "Si -1.918 7.703 28.215", "Si 0.007 3.853 29.586", "Si -3.850 3.856 18.682", "Si -3.849 5.780 20.043", "Si -1.924 1.932 21.406", "Si -1.923 3.858 22.767", "Si 0.003 0.008 24.125", "Si 0.005 1.933 25.485", "Si -5.773 5.782 26.847", "Si -5.772 7.709 28.203", "Si 3.857 11.541 29.546", "Si -3.850 7.705 18.682", "Si -3.849 9.631 20.043", "Si -1.925 5.781 21.404", "Si -1.924 7.706 22.765", "Si 0.003 3.859 24.126", "Si 0.006 5.784 25.487", "Si 1.930 1.936 26.847", "Si 1.927 3.855 28.216", "Si -3.851 7.690 29.564", "Si 3.850 3.856 18.683", "Si 3.850 5.782 20.043", "Si -1.925 9.632 21.405", "Si -1.925 11.558 22.765", "Si 0.000 7.708 24.125", "Si -0.004 9.632 25.486", "Si 1.925 5.785 26.858", "Si 1.925 7.717 28.214", "Si 3.853 3.867 29.574", "Si 3.849 7.706 18.683", "Si 3.850 9.631 20.044", "Si 5.774 5.783 21.405", "Si 5.774 7.708 22.768", "Si -0.002 11.558 24.127", "Si 0.000 13.483 25.488", "Si 1.916 9.636 26.847", "Si 1.917 11.558 28.210", "Si 3.849 7.732 29.575", "Si 0.000 7.706 18.683", "Si 0.000 9.631 20.044", "Si 1.926 5.783 21.405", "Si 1.926 7.709 22.766", "Si 3.850 3.858 24.127", "Si 3.846 5.782 25.489", "Si -1.922 9.635 26.859", "Si -1.921 11.568 28.214", "Si 0.005 7.715 29.582", "Si 0.000 11.556 18.683", "Si 0.001 13.481 20.045", "Si 1.926 9.633 21.405", "Si 1.926 11.557 22.768", "Si 3.849 7.710 24.131", "Si 3.851 9.636 25.495", "Si 5.770 5.785 26.845", "Si 5.772 7.707 28.208", "Si -0.003 11.584 29.586", "Si -0.026 1.907 30.930", "Si 1.952 13.450 32.328", "Si -5.702 7.692 33.640", "Si -3.805 3.866 35.079", "Si -3.688 5.878 36.308", "Si 0.020 5.785 30.943", "Si -5.782 9.588 32.236", "Si 1.932 3.808 33.561", "Si -3.766 7.810 35.014", "Si -3.224 9.709 36.348", "Si -3.864 5.743 30.907", "Si 5.778 9.621 32.353", "Si -1.896 3.865 33.688", "Si -7.620 7.648 34.977", "Si 0.213 1.956 36.176", "Si -3.842 9.621 30.907", "Si -1.943 5.735 32.245", "Si -1.926 7.652 33.565", "Si 0.083 3.948 34.993", "Si 0.628 5.841 36.339", "Si 3.851 5.810 30.923", "Si -1.924 9.634 32.275", "Si -1.957 11.607 33.585", "Si -0.029 7.664 34.933", "Si -0.787 9.536 36.165", "Si 3.867 9.655 30.955", "Si 5.760 5.849 32.297", "Si 5.735 7.719 33.777", "Si -0.129 11.524 35.057", "Si -0.045 13.456 36.441", "Si 0.006 9.655 30.932", "Si 1.953 5.812 32.312", "Si 1.931 7.794 33.654", "Si 3.827 3.830 34.933", "Si 3.072 5.700 36.180", "Si 0.013 13.511 30.965", "Si 1.931 9.691 32.297", "Si 1.902 11.555 33.764", "Si 3.755 7.747 35.186", "Si 3.790 9.749 36.647", "Pt 0.093 6.270 38.673", "Pt 3.129 5.503 41.977", "Pt -2.775 11.153 42.594", "Pt 1.738 3.977 39.508", "Si 2.109 6.350 39.981", "Si 3.740 4.859 38.265", "Si -4.591 10.529 41.111", "Pt -3.806 10.092 38.690", "Pt -0.753 9.310 41.949", "Pt 1.087 7.320 42.585", "Pt -2.132 7.778 39.494", "Si -1.748 10.164 39.949", "Si -0.088 8.738 38.258", "Si -0.755 6.728 41.108", "Si 6.038 9.318 37.501", "Pt -2.739 3.463 39.058", "Pt 0.606 2.972 42.001", "Pt -5.290 8.627 42.569", "Pt -0.483 1.854 39.667", "Si -0.611 4.237 40.066", "Si 1.564 1.822 38.108", "Si -7.222 8.011 41.266", "Si 2.033 13.358 37.536", "Pt -6.547 7.315 39.065", "Pt -3.389 6.690 41.875", "Pt -1.451 4.789 42.484", "Si -4.453 7.938 39.997", "Si -2.215 5.683 38.151", "Si -3.489 4.249 41.149", "Pt 2.264 8.470 38.983", "Pt 5.771 8.152 41.946", "Pt -0.234 13.695 42.609", "Pt 4.494 6.758 39.697", "Si 4.357 9.133 40.195", "Si 6.459 7.060 38.195", "Si -2.095 13.064 41.233", "Pt -1.598 12.302 38.996", "Pt 1.892 11.986 41.955", "Pt 3.638 9.868 42.587", "Pt 0.654 10.643 39.713", "Si 0.496 13.011 40.188", "Si 2.595 11.126 38.342", "Si 1.773 9.237 41.227", "Si 1.165 4.891 43.258", "Pt -0.154 6.008 44.914", "Pt 3.211 5.586 47.955", "Pt -2.737 11.175 48.561", "Pt 1.944 4.250 45.627", "Si 1.220 4.907 49.340", "Si 1.852 6.658 46.273", "Si 3.841 4.803 44.258", "Si -4.641 10.587 47.260", "Pt -0.097 6.026 50.924", "Pt 1.828 4.101 51.614", "Si 1.853 6.643 52.270", "Si 3.778 4.718 50.268", "Si -2.737 8.671 43.203", "Pt -3.993 9.844 44.934", "Pt -0.635 9.436 47.956", "Pt 1.109 7.326 48.557", "Pt -1.909 8.081 45.610", "Si -2.631 8.755 49.337", "Si -2.002 10.489 46.275", "Si -0.016 8.648 44.250", "Si -0.800 6.741 47.256", "Pt -3.946 9.876 50.924", "Pt -2.021 7.951 51.614", "Si -1.996 10.492 52.270", "Si -0.071 8.567 50.268", "Si -1.404 2.366 43.216", "Pt -2.714 3.455 44.885", "Pt 0.645 3.017 47.959", "Pt -5.308 8.605 48.561", "Pt -0.613 1.698 45.609", "Si -1.346 2.341 49.339", "Si -0.722 4.101 46.263", "Si 1.294 2.256 44.241", "Si -7.219 8.039 47.262", "Pt -2.663 3.460 50.924", "Pt -0.738 1.535 51.614", "Si -0.713 4.076 52.270", "Si 1.212 2.151 50.268", "Si -5.297 6.191 43.237", "Pt -6.585 7.283 44.915", "Pt -3.208 6.861 47.957", "Pt -1.457 4.755 48.557", "Pt -4.468 5.541 45.592", "Si -5.197 6.188 49.341", "Si -4.574 7.943 46.271", "Si -2.571 6.098 44.188", "Si -3.363 4.194 47.247", "Pt -6.513 7.309 50.924", "Pt -4.588 5.385 51.614", "Si -4.563 7.926 52.270", "Si -2.638 6.001 50.268", "Si 3.737 7.454 43.221", "Pt 2.404 8.555 44.925", "Pt 5.777 8.159 47.954", "Pt -0.178 13.740 48.551", "Pt 4.525 6.826 45.604", "Si 3.786 7.479 49.333", "Si 4.422 9.238 46.248", "Si 6.399 7.413 44.230", "Si -2.083 13.161 47.250", "Pt 2.470 8.593 50.924", "Pt 4.395 6.668 51.614", "Si 4.420 9.209 52.270", "Si 6.345 7.284 50.268", "Si -0.152 11.267 43.215", "Pt -1.460 12.380 44.933", "Pt 1.931 12.009 47.949", "Pt 3.676 9.900 48.542", "Pt 0.671 10.666 45.599", "Si -0.060 11.325 49.337", "Si 0.550 13.070 46.258", "Si 2.553 11.247 44.225", "Si 1.770 9.313 47.250", "Pt -1.380 12.442 50.924", "Pt 0.545 10.517 51.614", "Si 0.570 13.059 52.270", "Si 2.495 11.134 50.268"], "doped": ["Si 7.388 7.701 7.829", "Si 0.037 1.927 9.115", "Si -5.743 5.776 10.473", "Si -5.785 7.701 11.831", "Si 3.837 11.551 13.190", "Si -3.863 5.776 14.550", "Si -1.939 1.926 15.909", "Si -1.943 3.851 17.269", "Si -0.311 3.851 7.829", "Si 0.037 5.776 9.114", "Si -5.743 9.626 10.473", "Si 1.914 3.851 11.831", "Si -3.862 7.701 13.190", "Si -3.863 9.626 14.550", "Si -1.939 5.776 15.909", "Si -1.943 7.701 17.269", "Si 3.539 11.551 7.829", "Si -3.813 5.776 9.114", "Si -1.894 1.927 10.472", "Si -1.936 3.851 11.831", "Si 7.687 7.701 13.190", "Si -0.013 1.926 14.550", "Si -5.789 5.776 15.909", "Si -5.793 7.701 17.269", "Si -4.161 7.701 7.829", "Si -3.813 9.626 9.114", "Si -1.894 5.776 10.472", "Si -1.936 7.701 11.830", "Si -0.013 3.851 13.190", "Si -0.013 5.776 14.550", "Si 1.911 1.926 15.909", "Si 1.906 3.851 17.269", "Si 3.538 3.851 7.829", "Si 3.886 5.776 9.114", "Si -1.894 9.626 10.472", "Si -1.936 11.551 11.831", "Si -0.013 7.701 13.190", "Si -0.013 9.626 14.550", "Si 1.910 5.776 15.910", "Si 1.906 7.701 17.269", "Si 3.538 7.701 7.829", "Si 3.886 9.626 9.114", "Si -1.894 13.475 10.472", "Si 5.763 7.701 11.831", "Si -0.013 11.551 13.190", "Si -0.013 13.475 14.550", "Si 1.910 9.626 15.909", "Si 1.906 11.551 17.269", "Si -0.311 7.701 7.829", "Si 0.037 9.626 9.114", "Si 1.956 5.776 10.473", "Si 1.914 7.701 11.831", "Si 3.837 3.851 13.190", "Si 3.836 5.776 14.550", "Si -1.939 9.626 15.910", "Si -1.943 11.551 17.269", "Si -0.311 11.551 7.829", "Si 0.037 13.476 9.115", "Si 1.956 9.626 10.472", "Si 1.914 11.551 11.831", "Si 3.837 7.701 13.190", "Si 3.836 9.626 14.550", "Si 5.760 5.776 15.909", "Si 5.756 7.701 17.269", "H 5.915 7.701 7.626", "H -7.444 7.701 6.456", "H 0.256 3.851 6.456", "H -1.784 3.851 7.626", "H -3.594 3.851 6.456", "H 2.065 11.551 7.626", "H -3.594 7.701 6.456", "H -5.634 7.701 7.626", "H 2.065 3.851 7.626", "H -3.594 11.551 6.456", "H 4.105 7.701 6.456", "H 2.065 7.701 7.626", "H 0.256 7.701 6.456", "H -1.784 7.701 7.626", "H 0.256 11.551 6.456", "H -1.784 11.551 7.626", "Si -0.020 0.001 18.629", "Si -0.024 1.926 19.989", "Si -5.799 5.776 21.349", "Si -5.802 7.701 22.709", "Si -3.880 3.851 24.068", "Si -3.881 5.776 25.428", "Si -1.961 1.924 26.784", "Si -1.961 3.850 28.140", "Si -0.044 15.395 29.488", "Si -0.020 3.851 18.629", "Si -0.024 5.776 19.988", "Si 1.900 1.926 21.347", "Si 1.896 3.850 22.707", "Si -3.878 7.701 24.068", "Si -3.879 9.626 25.428", "Si -1.955 5.776 26.785", "Si -1.961 7.695 28.153", "Si -0.044 3.832 29.506", "Si -3.869 3.851 18.629", "Si -3.873 5.775 19.989", "Si -1.949 1.926 21.350", "Si -1.953 3.851 22.710", "Si -0.029 0.001 24.068", "Si -0.032 1.925 25.429", "Si -5.807 5.774 26.787", "Si -5.808 7.700 28.144", "Si 3.810 11.541 29.494", "Si -3.869 7.700 18.629", "Si -3.873 9.625 19.988", "Si -1.950 5.775 21.348", "Si -1.953 7.699 22.707", "Si -0.028 3.851 24.069", "Si -0.029 5.776 25.429", "Si 1.896 1.926 26.786", "Si 1.889 3.844 28.153", "Si -3.889 7.683 29.510", "Si 3.830 3.851 18.629", "Si 3.826 5.776 19.989", "Si -1.949 9.625 21.349", "Si -1.954 11.551 22.708", "Si -0.030 7.700 24.067", "Si -0.039 9.623 25.427", "Si 1.890 5.775 26.797", "Si 1.886 7.707 28.152", "Si 3.817 3.854 29.511", "Si 3.830 7.701 18.629", "Si 3.826 9.626 19.989", "Si 5.749 5.777 21.349", "Si 5.745 7.701 22.711", "Si -0.032 11.550 24.070", "Si -0.034 13.476 25.429", "Si 1.882 9.626 26.787", "Si 1.880 11.549 28.148", "Si 3.806 7.719 29.518", "Si -0.020 7.701 18.629", "Si -0.024 9.626 19.988", "Si 1.900 5.776 21.348", "Si 1.895 7.701 22.707", "Si 3.819 3.850 24.067", "Si 3.810 5.774 25.427", "Si -1.959 9.625 26.796", "Si -1.961 11.559 28.148", "Si -0.037 7.702 29.515", "Si -0.020 11.551 18.629", "Si -0.024 13.476 19.989", "Si 1.900 9.627 21.348", "Si 1.895 11.551 22.710", "Si 3.816 7.701 24.069", "Si 3.812 9.626 25.429", "Si 5.733 5.777 26.782", "Si 5.726 7.699 28.144", "Si -0.043 11.575 29.516", "Si -0.067 1.896 30.862", "Si 1.881 13.479 32.269", "Si -5.765 7.721 33.612", "Si -3.878 3.880 34.964", "Si -3.686 5.864 36.256", "Si -0.042 5.757 30.855", "Si -5.826 9.584 32.174", "Si 1.875 3.780 33.525", "Si -3.803 7.792 34.965", "Si -3.198 9.692 36.273", "Si -3.915 5.744 30.865", "Si 5.741 9.614 32.287", "Si -1.930 3.848 33.637", "Si -7.692 7.700 34.965", "Si 0.161 1.966 36.274", "Si -3.878 9.615 30.854", "Si -1.982 5.721 32.191", "Si -1.965 7.640 33.511", "Si 0.034 3.932 34.995", "Si 0.618 5.837 36.299", "Si 3.803 5.790 30.864", "Si -1.957 9.622 32.220", "Si -1.992 11.599 33.527", "Si -0.058 7.639 34.871", "Si -0.757 9.515 36.121", "Si 3.826 9.646 30.891", "Si 5.723 5.837 32.229", "Si 5.690 7.708 33.700", "Si -0.157 11.516 34.995", "Si 0.030 13.459 36.329", "Si -0.039 9.646 30.858", "Si 1.877 5.760 32.220", "Si 1.848 7.737 33.514", "Si 3.793 3.803 34.871", "Si 3.059 5.672 36.113", "Si -0.037 13.508 30.886", "Si 1.883 9.682 32.220", "Si 1.840 11.570 33.662", "Si 3.659 7.684 35.003", "Si 3.555 9.652 36.360", "Pt 0.135 6.293 38.628", "Pt 3.125 5.541 41.935", "Pt -2.787 11.177 42.577", "Pt 1.731 3.903 39.460", "Si 2.271 6.257 39.803", "Si 3.781 4.874 38.211", "Si -4.573 10.503 41.075", "Pt -3.694 10.133 38.618", "Pt -0.731 9.349 41.957", "Pt 1.090 7.336 42.615", "Pt -2.068 7.785 39.513", "Si -1.625 10.109 39.886", "Si -0.037 8.746 38.234", "Si -0.699 6.708 41.120", "Si 5.665 9.728 37.245", "Pt -2.645 3.576 39.105", "Pt 0.576 2.919 41.931", "Pt -5.247 8.638 42.600", "Zr -0.610 1.648 39.340", "Si -0.553 4.334 40.135", "Si 1.790 1.794 38.019", "Si -7.171 7.990 41.348", "Si 2.059 13.348 37.514", "Pt -6.438 7.315 39.121", "Pt -3.311 6.727 41.938", "Pt -1.420 4.795 42.568", "Si -4.361 7.918 40.053", "Si -2.215 5.743 38.113", "Si -3.466 4.336 41.181", "Pt 2.303 8.473 38.987", "Pt 5.787 8.132 41.945", "Pt -0.198 13.699 42.606", "Pt 4.624 6.879 39.596", "Si 4.330 9.216 40.214", "Si 6.642 6.875 38.183", "Si -2.093 13.100 41.226", "Pt -1.606 12.288 39.019", "Pt 1.913 11.971 41.982", "Pt 3.673 9.879 42.581", "Pt 0.735 10.663 39.699", "Si 0.559 12.996 40.190", "Si 2.704 11.110 38.285", "Si 1.792 9.215 41.235", "Si 1.166 4.884 43.228", "Pt -0.136 6.011 44.941", "Pt 3.226 5.596 47.959", "Pt -2.734 11.180 48.560", "Pt 1.957 4.256 45.620", "Si 1.230 4.913 49.340", "Si 1.869 6.668 46.275", "Si 3.851 4.814 44.249", "Si -4.637 10.593 47.260", "Pt -0.097 6.026 50.924", "Pt 1.828 4.101 51.614", "Si 1.853 6.643 52.271", "Si 3.778 4.718 50.268", "Si -2.690 8.714 43.239", "Pt -3.988 9.856 44.942", "Pt -0.624 9.448 47.961", "Pt 1.118 7.328 48.563", "Pt -1.891 8.104 45.633", "Si -2.619 8.764 49.340", "Si -1.993 10.513 46.277", "Si 0.003 8.664 44.271", "Si -0.784 6.738 47.265", "Pt -3.946 9.876 50.924", "Pt -2.021 7.951 51.614", "Si -1.996 10.492 52.271", "Si -0.071 8.567 50.268", "Si -1.405 2.361 43.211", "Pt -2.702 3.452 44.899", "Pt 0.661 3.025 47.955", "Pt -5.305 8.604 48.564", "Pt -0.599 1.697 45.589", "Si -1.337 2.344 49.340", "Si -0.707 4.101 46.273", "Si 1.300 2.279 44.225", "Si -7.211 8.045 47.258", "Pt -2.663 3.460 50.924", "Pt -0.738 1.535 51.614", "Si -0.713 4.076 52.271", "Si 1.212 2.151 50.268", "Si -5.255 6.189 43.249", "Pt -6.560 7.285 44.919", "Pt -3.190 6.874 47.962", "Pt -1.452 4.752 48.563", "Pt -4.449 5.546 45.607", "Si -5.186 6.195 49.340", "Si -4.563 7.951 46.279", "Si -2.546 6.120 44.236", "Si -3.354 4.188 47.256", "Pt -6.513 7.309 50.924", "Pt -4.588 5.385 51.614", "Si -4.563 7.926 52.271", "Si -2.638 6.001 50.268", "Si 3.725 7.456 43.218", "Pt 2.425 8.574 44.930", "Pt 5.790 8.167 47.947", "Pt -0.173 13.746 48.553", "Pt 4.533 6.831 45.607", "Si 3.801 7.485 49.337", "Si 4.430 9.243 46.258", "Si 6.412 7.404 44.234", "Si -2.075 13.168 47.251", "Pt 2.470 8.593 50.924", "Pt 4.395 6.668 51.614", "Si 4.420 9.209 52.271", "Si 6.345 7.284 50.268", "Si -0.144 11.273 43.235", "Pt -1.442 12.405 44.925", "Pt 1.941 12.017 47.952", "Pt 3.681 9.899 48.553", "Pt 0.682 10.680 45.616", "Si -0.050 11.335 49.337", "Si 0.566 13.083 46.265", "Si 2.572 11.243 44.246", "Si 1.779 9.317 47.258", "Pt -1.380 12.442 50.924", "Pt 0.545 10.517 51.614", "Si 0.570 13.059 52.271", "Si 2.495 11.134 50.268"]}, "notes_on_the_results": {"warnings": ["In r²SCAN the Fermi level of the clean cell lies at or past a band edge of Si. Carriers then limit the shift, which depends on the method's gap and the slab's thickness."]}, "run_times": ["r²SCAN relaxation in our DFT code, 27 runs (313 to 314 atoms): 543 to 1,103 s each on 16 vCPUs (AMD EPYC, Intel Xeon).", "search of the dopant's sites with the learned potential PET-MAD (313 atoms): 1,984 s on 16 vCPUs (AMD EPYC).", "r²SCAN single point in our DFT code, 8 runs (2 to 313 atoms): 3 to 389 s each on 16 vCPUs (AMD EPYC).", "r²SCAN single point in our DFT code, 8 runs (313 to 314 atoms): 486 to 1,921 s each on 32 vCPUs (AMD EPYC).", "r²SCAN relaxation in our DFT code (314 atoms): 2,203 s on 32 vCPUs (AMD EPYC).", "run in our DFT code that needed a larger machine (314 atoms): 737 s on 60 vCPUs (Intel Xeon).", "r²SCAN single point in our DFT code (314 atoms): 944 s on 60 vCPUs (Intel Xeon).", "HSE06 single point in our DFT code, 6 runs (313 atoms): 331 to 690 s each on 60 vCPUs (AMD EPYC, Intel Xeon).", "r²SCAN band edges of a bulk crystal in our DFT code, 2 runs (2 atoms): 5 s each on 16 vCPUs (AMD EPYC).", "HSE06 band edges of a bulk crystal in our DFT code (2 atoms): 7 s on 16 vCPUs (AMD EPYC)."]}